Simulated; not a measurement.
{"formula": "TbCuS2", "space_group": "P2_1/c", "property": "refractive index and optical absorption", "method": {"name": "r²SCAN by independent particles, moved to HSE06's gap, without excitons, local fields, phonons or spin–orbit coupling", "program": "our DFT code"}, "notes": ["The 4f electrons of Tb are held in the core, so every transition from or to them is missing, and the real crystal can absorb light below these onsets.", "The onsets share the error of HSE06's gap. In our tests on 80 compounds of Cu or Ag, HSE06 missed the measured gap by 0.35 eV on average, and was usually too narrow.", "The remaining notes are on the crystal's structure and ground state.", "Tb is calculated as trivalent, with its 4f electrons held in the core, so their moment and levels are left out. Its PAW file is pslibrary's, regenerated with an added f projector that was set by agreement with VASP.", "r²SCAN puts Cu's and Ag's filled d levels too high, so such a compound's gap is typically 0.6 to 1.1 eV too narrow, and can close."], "caution": "The crystal's structure or ground state is in some doubt; see the notes after the results.", "values": {"refractive_index_at_long_wavelengths": 2.79, "electronic_permittivity": 7.79, "refractive_index_at_589_nm": 3.1, "refractive_index_at_589_nm_by_polarisation": {"along a": 2.99, "along b": 3.14, "perpendicular to the ab plane": 3.16}, "birefringence_at_long_wavelengths": 0.092, "birefringence_at_589_nm": 0.172, "abbe_number": null, "onset_of_direct_absorption_at_1_per_μm_eV": 2.24, "onset_above_band_gap_eV": 0.06, "onset_of_direct_absorption_at_10_per_μm_eV": 2.89, "direct_absorption_at_589_nm_per_μm": 0, "efficiency_of_an_ideal_solar_cell_0.5_μm_thick_by_direct_absorption_percent": 17.0}, "structure": {"cell": {"a": 6.382, "b": 7.006, "c": 6.731, "beta": 97.46}, "sites": [["Tb", "4e", 0.1932, 0.0492, 0.3019], ["Cu", "4e", 0.4174, 0.6574, 0.4459], ["S", "4e", 0.0762, 0.7266, 0.4975], ["S", "4e", 0.4108, 0.115, 0.7198]], "relaxed_in": "r²SCAN", "starting_structure": "a measured one from the Crystallography Open Database"}, "ground_state": {"method": "r²SCAN", "program": "our DFT code", "energy_above_hull_meV_per_atom": 0, "magnetic_order_without_4f_moments": "none"}, "notes_on_the_results": {"notes": ["Every transition is moved up by 0.69 eV, which makes the least direct gap 2.18 eV, as in HSE06. That is also its band gap.", "The transition across r²SCAN's least direct gap, at Γ, is allowed: its Kane energy 2|p|²/m is 1.30 eV, as a mean over polarisations.", "Some polarisation reaches 1 per μm at 2.19 eV, and at 2.71 eV all of them do, a spread of 0.52 eV. The first polarisation lies at 33° from c and the last at 26° from a, 90° apart.", "Up to 9 eV, the mean ε₂, smoothed, has peaks of 8.2 at 3.8 eV, 8.4 at 4.6 eV and 8.5 at 7.3 eV.", "The mean index rises by 0.2705 from 656 to 486 nm, for an Abbe number of 7.8, which doesn't count, since the crystal absorbs at or near those wavelengths.", "Sunlight (AM1.5G) offers 10.9 mA/cm² above the band gap of 2.18 eV, of which a film 500 nm thick on a mirror, with no reflection at its front, absorbs 9.8. With only the radiative loss of a perfect absorber with that gap, a film's efficiency would be 17.0%.", "The remaining notes are on the crystal's structure and ground state.", "Learned potentials relaxed some other structures of this formula and put them higher, and DFT didn't calculate them, so one may still be lower."], "on_the_method": {"known_error": "We have no test with 4f electrons held in the core, and in our tests on 54 other crystals with direct gaps over 1.2 eV, it missed the refractive index measured below the gap by 3% on average."}}, "run_times": {"this_property": ["Our DFT code, HSE06 single point with band energies (16 atoms, 60 k-points, bands at 3 k-points): 3.7 min on 16 vCPUs (AMD EPYC).", "Our DFT code, r²SCAN single point with independent-particle optics, 2 runs (16 atoms, 60 k-points): 27 s (1 k-point for the optics, 43 empty bands) and 8.2 min (79 empty bands) on 4 vCPUs (AMD EPYC).", "Together these used 94 vCPU-minutes."]}}